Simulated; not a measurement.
{"formula": "La4Pd3Sb8", "space_group": "P-4m2", "property": "Bader charges", "method": {"name": "r²SCAN+rVV10, with Bader's analysis of the density", "program": "our DFT code", "known_error": "In our tests on over 100 crystals, our DFT code's and VASP's mean charges of an element differed by 0.01 e in the median, and by about 0.3 e at most, in perchlorates, where our DFT code's match a calculation with all the electrons."}, "notes": ["Sites are numbered by element in the order of the structure's list, and are given only where an element's atoms differ by 0.05 e or more.", "A Bader charge is not an oxidation state: in a salt it's usually smaller, and in an alloy it also counts how the atoms share the space.", "Our own script averages the atoms' charges, and gives any maximum of the density on a bond between two like atoms of a non-metal or metalloid to those atoms.", "Electrons between the atoms, as in an electride, count as an atom's unless the density has a maximum there.", "The values leave out spin–orbit coupling."], "values": {"mean_charges_e": {"La": 1.53, "Pd": -0.66, "Sb": -0.52}, "charges_of_unlike_sites_e": {"Pd1": -0.59, "Pd2": -0.59, "Pd3": -0.8, "Sb1": -0.59, "Sb2": -0.57, "Sb3": -0.58, "Sb4": -0.33}, "mean_basin_volumes_Å3": {"La": 22.7, "Pd": 20.0, "Sb": 31.6}}, "structure": {"cell": {"a": 4.488, "c": 20.042}, "sites": [["La", "2g", 0, 0.5, 0.1267], ["La", "2g", 0, 0.5, 0.6181], ["Pd", "1a", 0, 0, 0], ["Pd", "1b", 0.5, 0.5, 0], ["Pd", "1c", 0.5, 0.5, 0.5], ["Sb", "2e", 0, 0, 0.2528], ["Sb", "2f", 0.5, 0.5, 0.2535], ["Sb", "2g", 0, 0.5, 0.4335], ["Sb", "2g", 0, 0.5, 0.9271]], "relaxed_in": "r²SCAN+rVV10", "starting_structure": "a calculated one from the Alexandria database"}, "ground_state": {"method": "r²SCAN+rVV10", "program": "our DFT code", "energy_above_hull_meV_per_atom": 24, "magnetic_order": "none"}, "run_times": {"this_property": ["Our DFT code, r²SCAN+rVV10 single point with Bader charges (15 atoms, 256 k-points): 34 s on 16 vCPUs (AMD EPYC)."]}}